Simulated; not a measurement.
{"formula": "PdO2", "space_group": "Pnnm", "property": "Seebeck coefficient against doping and temperature", "of": {"carriers": "holes"}, "method": {"name": "Boltzmann equation at a constant relaxation time, on HSE06's bands with spin–orbit coupling", "program": "The DFT code and BoltzTraP2 26.3.1", "known_error": "In our tests on 16 doped crystals with gaps under 1 eV in r²SCAN, it missed 66 measured coefficients by 20 μV/K in the median, and nine in ten by under 70. Our tests had bands that were fitted to HSE06's levels at fewer k-points."}, "notes": ["Each mass is that of one parabolic band with as many holes and the same conductivity or Seebeck coefficient. Those are of the holes alone, and count the undoped crystal's own among them.", "The values without an axis are for grains of all orientations side by side.", "While one sign of carrier conducts, the coefficient depends on how the relaxation time changes with energy, and not on its length. The second set of values has scattering in proportion to the density of states, which in doped crystals missed measurements by more, nearly always falling short, and sometimes had the wrong sign.", "Doping only moves the Fermi level in the static crystal's bands, which is crude at 10²¹ per cm³. Phonon drag and polarons are left out, and whether the crystal can be so doped or so heated isn't calculated."], "caution": "Some of these results are doubtful; see the notes after them.", "structure": {"cell": {"a": 4.499, "b": 4.507, "c": 3.092}, "sites": [["Pd", "2a", 0, 0, 0], ["O", "4g", 0.3599, 0.2576, 0]], "relaxed_in": "r²SCAN", "starting_structure": "a calculated one from the Open Quantum Materials Database"}, "values": {"net_doping_per_cm3": [1e+18, 1e+19, 1e+20, 1e+21], "seebeck_coefficient_microvolt_per_K": {"300 K": [617, 420, 234, 122], "600 K": [788, 590, 396, 230], "900 K": [824, 678, 481, 293]}, "seebeck_coefficient_with_scattering_by_density_of_states_microvolt_per_K": {"300 K": [546, 349, 161, 16], "600 K": [661, 463, 267, 93], "900 K": [662, 546, 350, 166]}, "seebeck_coefficient_by_axis_microvolt_per_K": {"a": {"300 K": [616, 418, 232, 121], "600 K": [794, 596, 402, 239], "900 K": [807, 687, 490, 302]}, "b": {"300 K": [621, 424, 237, 118], "600 K": [784, 586, 392, 224], "900 K": [830, 672, 475, 287]}, "c": {"300 K": [607, 410, 226, 132], "600 K": [794, 596, 403, 239], "900 K": [824, 682, 486, 297]}}, "conductivity_over_relaxation_time_1e18_per_ohm_m_s": {"300 K": [0.017, 0.17, 1.7, 13], "600 K": [0.012, 0.12, 1.2, 11], "900 K": [0.0097, 0.093, 0.93, 8.8]}, "conductivity_over_relaxation_time_by_axis_1e18_per_ohm_m_s": {"a": {"300 K": [0.011, 0.11, 1.0, 7.8], "600 K": [0.0075, 0.075, 0.74, 6.6], "900 K": [0.0063, 0.06, 0.6, 5.7]}, "b": {"300 K": [0.029, 0.29, 2.8, 23], "600 K": [0.021, 0.21, 2.0, 18], "900 K": [0.016, 0.15, 1.5, 14]}, "c": {"300 K": [0.012, 0.12, 1.1, 8.6], "600 K": [0.0084, 0.084, 0.82, 7.4], "900 K": [0.0069, 0.066, 0.66, 6.3]}}, "undoped_seebeck_coefficient_microvolt_per_K": {"600 K": -440, "900 K": -410}, "undoped_seebeck_coefficient_with_scattering_by_density_of_states_microvolt_per_K": {"600 K": -652, "900 K": -579}, "undoped_seebeck_coefficient_by_axis_microvolt_per_K": {"a": {"600 K": -685, "900 K": -569}, "b": {"600 K": -290, "900 K": -291}, "c": {"600 K": -472, "900 K": -445}}, "undoped_conductivity_over_relaxation_time_1e18_per_ohm_m_s": {"600 K": 1.5e-05, "900 K": 0.0034}, "undoped_conductivity_over_relaxation_time_by_axis_1e18_per_ohm_m_s": {"a": {"600 K": 1.2e-05, "900 K": 0.0029}, "b": {"600 K": 2.2e-05, "900 K": 0.0047}, "c": {"600 K": 1.1e-05, "900 K": 0.0025}}, "undoped_carriers_of_each_sign_per_cm3": {"600 K": 420000000000000.0, "900 K": 1e+17}, "fermi_level_below_the_valence_band_top_eV": {"300 K": [-0.12, -0.06, 0.01, 0.11], "600 K": [-0.32, -0.2, -0.08, 0.05], "900 K": [-0.56, -0.39, -0.21, -0.02]}, "conductivity_mass_in_electron_masses": {"300 K": [1.6, 1.6, 1.7, 2.2], "600 K": [2.3, 2.3, 2.4, 2.6], "900 K": [3.0, 3.0, 3.0, 3.2]}, "seebeck_mass_in_electron_masses": {"300 K": [2.6, 2.6, 2.8, 4.6], "600 K": [4.9, 4.9, 5.1, 6.2], "900 K": [6.5, 6.5, 6.5, 6.9]}, "highest_power_factor_over_relaxation_time_1e10_W_per_m_K2_s": {"300 K": 19, "600 K": 57, "900 K": 76}, "doping_at_that_power_factor_per_cm3": {"300 K": 1e+21, "600 K": 1e+21, "900 K": 1e+21}, "seebeck_coefficient_at_that_power_factor_microvolt_per_K": {"300 K": 122, "600 K": 230, "900 K": 293}, "gap_of_these_bands_eV": 1.41}, "ground_state": {"method": "r²SCAN", "program": "dft", "energy_above_hull_meV_per_atom": 0, "magnetic_order": "none"}, "notes_on_the_results": {"notes": ["HSE06's levels were calculated at every k-point. A rough fit to them, from r²SCAN's bands, served only to choose the first of those k-points.", "The bands have a gap of 1.41 eV, against a gap of 0.44 eV in r²SCAN with spin–orbit coupling.", "Within 0.3 eV of their top, the valence bands have maxima at a point near k = (0.02, 0, 0.42) (2 valleys), at a point near k = (0.38, 0.4, 0) (2 valleys, 0.14 eV lower) and at a point near k = (0.36, 0.5, 0.08) (one valley, 0.17 eV lower). Here k is in the reciprocal axes of the conventional cell. Valleys with a barrier of under 15 meV between them count as one. Where two bands cross, the interpolation can make the crossing look like a valley.", "The sums count the calculated bands' states within 1.2 eV of the band edges, with BoltzTraP2's limit on the Fermi function's argument (fd._FD_XMAX) set to 60. For the second set, our script finds the mean squared velocity at each energy in bins of 0.005 meV, on up to eight randomly shifted k-meshes.", "BoltzTraP2 interpolated the bands from 470 k-points that symmetry leaves distinct, and misses further points near the edges by about 1 meV. As a check, the sums were repeated with those further points in the interpolation, with other random shifts. That changes the given tables of Seebeck coefficients and conductivities by 2% or less, with a coefficient's size taken as at least 86 μV/K and at most 500.", "The undoped crystal's own electrons and holes change the coefficient by 10 μV/K or more up to 10¹⁸ per cm³ at 900 K, and the second set's often at heavier doping and lower temperature too. Those values hang on the gap, and on giving electrons and holes the same relaxation time.", "The undoped values hang on the gap, and the coefficient above all on the assumption that electrons and holes have the same relaxation time. At 600 K they hold only for a perfect crystal, since a real one's defects can outnumber so few carriers. At 300 K so few carriers cross the gap that they aren't given.", "The highest power factor is sought among the dopings of 10¹⁷ to 10²¹ per cm³ that give the coefficient the carriers' own sign, and leave the Fermi level within 0.5 eV of the gap. At 300, 600 and 900 K it is still rising at one of those limits.", "The remaining notes are on the crystal's structure and ground state.", "In r²SCAN, a gap as narrow as this crystal's is often half the real one, or less."]}, "run_times": {"this_property": ["r²SCAN+SOC single point with band energies, 6 runs (6 atoms, 280 k-points): from 5 s (bands at 54 k-points) to 9 s (bands at 171 k-points) on 16 vCPUs (AMD EPYC), summing to 40 s.", "r²SCAN+SOC single point with band energies (6 atoms, 280 k-points, bands at 28 k-points): 22 s on 4 vCPUs (Intel Xeon).", "Gaussian-process model of a hybrid's correction to the bands, 4 runs: 1 to 2 s each on 4 vCPUs, summing to 7 s.", "HSE06+SOC single point with band energies, 3 runs (6 atoms, 108 k-points, light settings): from 16 s to 22 s (both of those: bands at 20 k-points) on 16 vCPUs (AMD EPYC), summing to 55 s.", "HSE06+SOC single point with band energies, 5 runs (6 atoms, 108 k-points, light settings): from 37 s (bands at 23 k-points) to 2.8 min (bands at 212 k-points) on 16 vCPUs (Intel Xeon), summing to 8.4 min.", "BoltzTraP2, band interpolation and Boltzmann transport, 2 runs (6 atoms, 6 bands): 25 s (470 irreducible k-points) and 28 s (510 irreducible k-points) on 4 vCPUs (AMD EPYC).", "BoltzTraP2, band interpolation and search for valleys (6 atoms, 6 bands, 470 irreducible k-points): 9 s on 4 vCPUs (AMD EPYC).", "Together these used 2.8 vCPU-hours."]}}